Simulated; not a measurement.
{"step": "HCOOH* → HCOO* + H*", "covered_by": "hfac*, 3 in the cell, or 1.9 a nm²", "abbreviations": {"hfac": "hexafluoroacetylacetonate, C5HO2F6"}, "face": "Ir(111)", "about": "Part of a network of reactions for the thermal atomic layer deposition of Ir on itself. The slab was cut from the crystal at rev-vdW-DF2's lattice (a = 3.859 Å), and is 11.1 Å thick, with its lowest 67% of atoms held. In rev-vdW-DF2's tests of this slab with Cl, CO and an adatom, a finer k-mesh than the energies' moved an energy of adsorption by up to 0.02 eV (1.0%), a wider cell (where the site was the same) by 0.05 eV (2.3%), and more held layers by 0.06 eV (2.9%), where the percentages are of those energies' mean size.", "method": "Plane-wave PAW DFT in our DFT code. rev-vdW-DF2 made the structures and vibrations, from starts that learned potentials proposed, and r²SCAN+rVV10, optB88-vdW and RPBE are single points on those structures. optB88-vdW is close kin to rev-vdW-DF2, so their agreement shows little. RPBE has no dispersion, so it binds large fragments too weakly, to the slab and to each other. A star marks what is adsorbed. Energies are electronic, with no zero-point energy unless they say so. PET-MAD ran with D3 dispersion. The slab is Ir150, with its lowest 100 atoms held, in a cell of 1.61 nm² by 30 Å, with a dipole correction. Its k-mesh is 2×2 shifted for structures and 3×3 shifted for energies, which are extrapolated from a Gaussian smearing of 0.2 eV. Each energy had a search for lower electronic states. rev-vdW-DF2's also tested for a magnet, and the other methods have spin only where it found one. In a bond or a structure the slab's atoms are marked (s) and the layer's (l), and z is from the slab's highest atom under the layer alone. Atoms count as bonded within 1.22 times the sum of their covalent radii plus 0.1 Å, and hollows of different stacking aren't told apart. Wavenumbers are with the slab held still, so by the reduced mass the stretch of a bond to one of its atoms is too low, by up to about half where that atom is much the lighter. The layer is held still too, so the stretch of a heavy atom's bond to one of its light atoms can be several times too low. The layer's copies are spectators, and whatever the equation names is added to them. Every structure has that same count, which stay whole on the slab but are arranged anew, and its energy is taken against the layer alone, as its own search arranged it, which needn't be the lowest way. What is added can squeeze the spectators into the rest of a small cell, which can cost more than on a wide face at this coverage. Only a metal atom that is added, bare or in a complex, may bond to spectators, and not if one of its ligands is their like. Any other bond to one counts as another species, and so as another step. Whether such a layer would form, or last at a process's temperature, isn't tested here. Each reactant and product is at its lowest found, in a cell of its own with the whole layer.", "the_layer_alone_in_rev-vdW-DF2": {"copies_by_their_bonds": {"C to 1 Ir (×2); O to 1 Ir (×2)": 3}}, "search": "The learned potential PET-MAD began 18 scans and 40 guesses with the bonds half made, tried tops in 112 further arrangements of the spectators, and refined the lowest. DFT tried 3 of its lowest paths, and a lower one may exist. Moves between sites, of the spectators too, are taken to be faster than the step.", "known_errors": ["Against 15 barriers of small molecules on Ru, Rh, Ir and NiAl, derived from measurements (three are those of functionals that match molecular beams, one of them RPBE), the mean absolute error was 0.41 eV (46% of the mean size) in rev-vdW-DF2, 0.50 (55%) in r²SCAN+rVV10, 0.35 (39%) in optB88-vdW and 0.16 (18%) in RPBE. On average rev-vdW-DF2 put the 7 from the gas 0.56 eV (77%) too low, the 5 splittings on the surface 0.29 eV (31%) too low and the 3 recombinations 0.28 eV (22%) too high. In rev-vdW-DF2, 29 differences between them of over 0.2 eV (0.87 on average) were 58% off, and 86% had the right sign. So rev-vdW-DF2 missed our pass mark (0.2 eV and 25%, with differences under 50% off and 85% right in sign). RPBE met it. Trends between faces are barely tested. No measured case had a halogen, a precursor or a large ligand, or was on Mo or a silicide.", "That check is of clean faces. Among spectators only two values were checked, water's binding among O on Ru and CO's barrier to burning among O on Rh (with 0.44 of a layer, against the measured 0.5), and the mean absolute error was 0.18 eV (20% of the mean size) in rev-vdW-DF2, 0.33 (37%) in r²SCAN+rVV10, 0.18 (21%) in optB88-vdW and 0.27 (30%) in RPBE. These are too few for a pass.", "A lower arrangement may exist. A fragment that is no step's reactant has seldom had such a start.", "Of 161 random states and tops on covered faces, a search twice as long from another seed found one lower by over 0.1 eV for 29 (18%), by 1.12 eV at most, and only a higher one for 25. It found one for 1 of the 2 that had none.", "In 14 random cases with no spin in the narrower cells, VASP's r²SCAN+rVV10 gave the saddles' heights over their two ends within 0.008 eV of this program's on average (1.0% of their mean size), and 0.04 eV at worst."], "outcome": "The top is a saddle that was converged on DFT's forces, with a negative curvature along its mode. DFT relaxations from its two sides gave the structures before and after it. Those could stop at 0.05 eV/Å, so either may be a shelf and no true minimum.", "top_above_the_reactants_eV": {"covered": {"rev-vdW-DF2": 0.48, "r²SCAN+rVV10": 0.5, "optB88-vdW": 0.47, "RPBE": 0.54, "range": "0.07 eV, 14% of their mean size (0.03 eV without RPBE)"}, "clean": {"rev-vdW-DF2": 0.39, "r²SCAN+rVV10": 0.41, "optB88-vdW": 0.37, "RPBE": 0.43}}, "top_above_the_free_molecule_eV": {"covered": {"rev-vdW-DF2": -0.27, "r²SCAN+rVV10": -0.5, "optB88-vdW": -0.38, "RPBE": 0.66, "range": "1.16 eV, 256% of their mean size (0.23 eV without RPBE)", "signs": "differ, but only by RPBE's"}, "clean": {"rev-vdW-DF2": -0.35, "r²SCAN+rVV10": -0.55, "optB88-vdW": -0.38, "RPBE": 0.37}}, "top_above_the_products_eV": {"covered": {"rev-vdW-DF2": 1.07, "r²SCAN+rVV10": 1.25, "optB88-vdW": 1.05, "RPBE": 0.8, "range": "0.45 eV, 43% of their mean size (0.20 eV without RPBE)"}, "clean": {"rev-vdW-DF2": 1.01, "r²SCAN+rVV10": 1.2, "optB88-vdW": 1.0, "RPBE": 0.85}}, "reaction_energy_eV": {"covered": {"rev-vdW-DF2": -0.6, "r²SCAN+rVV10": -0.75, "optB88-vdW": -0.58, "RPBE": -0.26, "range": "0.49 eV, 89% of their mean size (0.17 eV without RPBE)", "signs": "agree"}, "clean": {"rev-vdW-DF2": -0.62, "r²SCAN+rVV10": -0.78, "optB88-vdW": -0.63, "RPBE": -0.43}}, "rise_of_the_top_from_the_clean_face_eV": {"rev-vdW-DF2": 0.08, "r²SCAN+rVV10": 0.04, "optB88-vdW": 0.0, "RPBE": 0.29, "range": "0.29 eV, 283% of their mean size (0.08 eV without RPBE)", "signs": "too near zero to tell"}, "rates": {"about": "By transition-state theory, at kT/h over the highest in free energy of the top and the two sides, with no tunnelling, diffusion or count of equivalent paths. Where two fragments meet, a constant is per site, and is to be multiplied by both coverages. The adsorbate's atoms vibrate harmonically on a rigid slab, with imaginary modes and those under 50 cm⁻¹ raised to that, which understates the entropy of what is loosely bound. They leave out the layer's own vibrations and the entropy of its arrangements.", "°C": [200, 300, 400], "forward": {"rev-vdW-DF2_zero_point_change_to_the_top_eV": -0.16, "rev-vdW-DF2_prefactor_over_the_top_at_300_°C_per_s": "3.6e+12", "log10_rate_constant_per_s": {"rev-vdW-DF2": [9.1, 9.8, 10.2], "r²SCAN+rVV10": [8.8, 9.5, 10.0], "optB88-vdW": [9.2, 9.8, 10.3], "RPBE": [8.5, 9.2, 9.8], "range": [0.7, 0.6, 0.5], "range_without_RPBE": [0.4, 0.3, 0.3]}}, "backward": {"rev-vdW-DF2_zero_point_change_to_the_top_eV": -0.09, "rev-vdW-DF2_prefactor_over_the_top_at_300_°C_per_s": "4.3e+13", "log10_rate_constant_per_s": {"rev-vdW-DF2": [3.0, 4.9, 6.3], "r²SCAN+rVV10": [1.2, 3.4, 5.0], "optB88-vdW": [3.3, 5.1, 6.4], "RPBE": [6.0, 7.4, 8.3], "range": [4.8, 4.0, 3.3], "range_without_RPBE": [2.1, 1.7, 1.4]}}, "from_the_gas": {"about": "Of an ideal gas that is trapped at every collision, and then either leaves or takes this step, on 15 sites a nm². It assumes a free way to where the path begins, which may be a ready hole in the layer, so the real chance may be orders of magnitude lower.", "collisions_per_site_and_s_at_10_Pa": [12000.0, 11000.0, 10000.0], "log10_chance_per_collision_if_the_way_in_is_free": {"rev-vdW-DF2": [-0.3, -0.8, -1.1], "r²SCAN+rVV10": [0.0, 0.0, -0.1], "optB88-vdW": [0.0, -0.2, -0.4], "RPBE": [-10.0, -8.9, -8.1], "range": [10.0, 8.9, 8.0], "range_without_RPBE": [0.3, 0.8, 1.0]}}}, "in_rev-vdW-DF2": {"apart": {"HCOOH*": "O to 1 Ir", "H*": "H to 1 Ir", "HCOO*": "O to 1 Ir (×2)"}, "along_the_path": {"before": {"eV_against_the_top_on_the_structures_mesh": -0.48, "parting_O4–H5_Å": 1.02, "bonded": "O to 1 Ir"}, "top": {"eV_against_the_top_on_the_structures_mesh": 0.0, "parting_O4–H5_Å": 1.61, "bonded": "O to 1 Ir; H to 1 Ir"}, "after": {"eV_against_the_top_on_the_structures_mesh": -0.95, "parting_O4–H5_Å": 2.8, "bonded": "O to 1 Ir (×2); H to 1 Ir"}}, "at_the_top": {"bonds_to_the_slab_Å": {"O1–Ir(s)": [2.07], "H5–Ir(s)": [1.66]}, "own_bonds_Å": {"O1–C2": 1.29, "C2–H3": 1.11, "C2–O4": 1.24}, "bader_charge_e": -0.32, "bader_charges_e": {"O1": -1.05, "C2": 1.58, "H3": 0.09, "O4": -1.08, "H5": 0.15}, "work_function_eV": {"the_layer_alone": 6.14, "with_it": 5.95}, "wavenumbers_cm-1": "247i 58 100 128 280 298 369 600 753 965 1223 1302 1362 1660 2905", "to_the_nearest_spectators_Å": ["H5–F(l) 2.85", "O4–F(l) 2.92", "C2–F(l) 4.00"], "structure_Å": "O1 0.00 0.00 2.04; C2 -0.83 0.41 2.94; H3 -0.52 0.10 3.96; O4 -1.88 1.06 2.80; H5 -1.79 1.95 1.46; Ir(s) -0.20 0.16 -0.02; Ir(s) -1.57 2.53 -0.08; F(l) -1.30 4.30 2.99; F(l) -4.49 1.52 4.01; F(l) -3.66 -2.36 3.51"}}, "notes": ["Some of the clean face's values are from a cell of another width.", "In RPBE the reactant lies above the free molecule at this structure, so barriers and rates from that state mean little there."], "doubts": ["The barrier to getting through the layer from the gas has no estimate here, and may be what limits this step."], "run_times": ["a search for a fragment's layers with the learned potential PET-MAD (234 atoms): 5,997 s on 16 vCPUs (AMD EPYC).", "anneals by molecular dynamics, and relaxations with a learned potential, and not DFT (192 atoms): 169 s on one shared H100.", "relaxations with a learned potential, and not DFT (192 atoms): 3 s on one shared H100.", "rev-vdW-DF2 relaxation of a slab in our DFT code, 4 runs (192 atoms): 476 to 725 s each on 16 vCPUs (AMD EPYC).", "a run of our DFT code that needed more memory, 3 runs (192 to 197 atoms): 333 to 481 s each on 16 vCPUs (AMD EPYC).", "a run of our DFT code that needed more memory (192 atoms): 1,212 s on 32 vCPUs (AMD EPYC).", "rev-vdW-DF2 single point on a slab in our DFT code, with a search for lower electronic states (192 atoms): 1,584 s on 60 vCPUs (Intel Xeon).", "a search for a fragment's poses with the learned potential PET-MAD (155 atoms): 1,364 s on 16 vCPUs (AMD EPYC).", "a search for a step's saddles with the learned potential PET-MAD, 2 runs (155 to 197 atoms): 2,925 to 3,084 s each on 16 vCPUs (AMD EPYC).", "a search for a fragment's poses among spectators with the learned potential PET-MAD (197 atoms): 1,610 s on 16 vCPUs (Intel Xeon).", "rev-vdW-DF2 search for a saddle and its ends in our DFT code, with the learned potential PET-MAD choosing the steps (197 atoms): 3,358 s on 16 vCPUs (AMD EPYC).", "rev-vdW-DF2 single point on a slab in our DFT code, with a search for lower electronic states, 2 runs (192 to 197 atoms): 1,171 to 1,352 s each on 32 vCPUs (AMD EPYC, Intel Xeon).", "r²SCAN+rVV10 single point on a slab in our DFT code, with a search for lower electronic states, 2 runs (192 to 197 atoms): 1,039 to 1,531 s each on 16 vCPUs (AMD EPYC, Intel Xeon).", "optB88-vdW single point on a slab in our DFT code, with a search for lower electronic states, 2 runs (192 to 197 atoms): 290 to 357 s each on 16 vCPUs (AMD EPYC).", "RPBE single point on a slab in our DFT code, with a search for lower electronic states, 2 runs (192 to 197 atoms): 304 to 466 s each on 16 vCPUs (AMD EPYC, Intel Xeon).", "rev-vdW-DF2 single point on a slab in our DFT code, with a search for lower electronic states (192 atoms): 203 s on 16 vCPUs (AMD EPYC).", "rev-vdW-DF2 force constants of an adsorbate by finite differences in our DFT code (197 atoms): 3,380 s on 16 vCPUs (Intel Xeon)."]}